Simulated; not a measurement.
{"material": "amorphous Ca₀.₆Ga₀.₄O₁.₂ on monolayer MoS₂", "family": "amorphous insulators on monolayer channels", "design": {"channel": "MoS2", "host": "Ca", "guest": "Ga", "share": 0.4, "nitrogen": 0}, "what": "one periodic stack of amorphous Ca₀.₆Ga₀.₄O₁.₂ and monolayer MoS₂, with two interfaces", "formula": "Ca36Ga24Mo12H8O76S24", "method": "A stack is periodic, with one perfect trigonal prismatic sheet of 12 formula units between the two faces of a film of the insulator. The film was melted and quenched alone by the learned potential PET-MAD, with every mass set to 25 u, and four hydrogens on each face, which extra anions balance (two H₂O in an oxide). Restraints kept it within 21 Å, the anions apart, and each hydrogen on an anion near its face. That potential, with D3's dispersion, laid the sheet on the film and set the stack's height. Then r²SCAN+rVV10 relaxed its atoms for up to about eight steps at Γ, and r²SCAN at one other k-point lined up the sheet and the film's middle by the potentials at their atoms. The insulator's edges are medians over 6 cells of the glass alone, which PET-MAD quenched and r²SCAN relaxed. They are from PBE0 with 1/ε∞ of exact exchange, in one snapshot of PET-MAD's zero-point and 300 K vibrations. The sheet is cut from the 2H crystal, as r²SCAN+rVV10 relaxes that. Its edges are the free sheet's in HSE06, each moved as spin–orbit coupling moves r²SCAN's. The code is our DFT code, but for the crystal, the spin–orbit shifts and the glass's ε∞, which are VASP's.", "check_against_measurements": {"summary": "This method failed its check, against 20 barriers for holes by photoemission on MoS₂ and WS₂ of one or more layers. A change of insulator was 1.31 eV off (root mean square), where 0.5 was allowed and predicting no change gives 1.28. The values were 1.0 eV off, and the worst, one each of TiO₂ and ZnO, 2.5 eV. Three changes of channel on silica were 0.95 eV off, against 0.57. Six conduction edges by internal photoemission were from 0.4 eV too low to 1.4 eV too high. These figures are from before hydrogen was tethered to the anions in the melt. The channel's gap, which the barrier for electrons subtracts, is unchecked, as are the density, the permittivity and the bonds.", "properties": {}}, "caveats": ["The barriers rest on the dipoles of the film's faces, which the potential and the assumed amount of hydrogen set, and the standard errors leave that out. The potential feels no long-range field, and nothing keeps a film unpolarised. So a stack's barriers are for the film's middle, between faces whose own can differ by 2 eV. An insulator that is grown on a sheet may meet it quite differently, and its screening of the sheet's gap isn't included.", "A stack has a gap if r²SCAN gives it over 0.3 eV at its one k-point. The others are averaged in, and the mean is unsound if they are the majority.", "By our own rule, a cell is partly crystallised if its cations' strongest Bragg peak is over half a perfect crystal's. Glassy ones have 0.15 to 0.4 of it, and some lie between.", "The hybrid's gaps of these glasses can miss those of real films by about 2 eV either way. Silica's is 9.9 eV against a measured 8.9 (Afanas'ev and Stesmans, 2000).", "The quick quench leaves defects in some films, such as molecules of water, or silicon with under four anions."], "this_stack": {"electron_barrier_ev": 2.8, "hole_barrier_ev": 0.532, "r2scan_gap_at_one_k_point_ev": 0.836}, "mean_of_all_stacks": {"electron_barrier_ev": 2.631, "hole_barrier_ev": 0.701, "percent_with_a_gap": 100.0}, "partly_crystallised": false, "strongest_bragg_peak_of_the_cations": 0.262, "closest_pair_across_without_hydrogen": {"atoms": "S–O", "angstrom": 3.01}, "hydrogens_on_no_anion": 0, "oxygens_with_two_or_more_hydrogens": 0, "quench_ps": 15.3, "structure_from_learned_potential": {"lattice_angstrom": [[11.0, 0.0, 0.0], [-5.5, 9.526, 0.0], [0.0, 0.0, 27.461]], "sites_fractional": [["Mo", 0.1784, 0.6677, 0.0497], ["S", 0.8458, 0.3354, 0.993], ["S", 0.8443, 0.3359, 0.1058], ["Mo", 0.3448, 0.001, 0.049], ["S", 0.0115, 0.6693, 0.9938], ["S", 0.0104, 0.6664, 0.1062], ["Mo", 0.1786, 0.1687, 0.0498], ["S", 0.8461, 0.8355, 0.9939], ["S", 0.8457, 0.8359, 0.107], ["Mo", 0.3437, 0.5001, 0.05], ["S", 0.0121, 0.1684, 0.9933], ["S", 0.0125, 0.1695, 0.1063], ["Mo", 0.5115, 0.8353, 0.0496], ["S", 0.1785, 0.5017, 0.993], ["S", 0.1781, 0.5018, 0.1064], ["Mo", 0.512, 0.3358, 0.0493], ["S", 0.1775, 0.0016, 0.9932], ["S", 0.18, 0.0032, 0.106], ["Mo", 0.681, 0.6686, 0.0504], ["S", 0.344, 0.3347, 0.993], ["S", 0.3451, 0.3349, 0.1064], ["Mo", 0.8455, 0.0019, 0.0499], ["S", 0.514, 0.6672, 0.9953], ["S", 0.512, 0.6684, 0.1059], ["Mo", 0.6787, 0.1683, 0.0491], ["S", 0.3444, 0.8338, 0.9927], ["S", 0.3449, 0.8352, 0.1061], ["Mo", 0.8438, 0.5013, 0.0492], ["S", 0.5118, 0.1686, 0.9923], ["S", 0.5115, 0.1675, 0.1054], ["Mo", 0.0118, 0.8354, 0.0503], ["S", 0.6783, 0.503, 0.9927], ["S", 0.6791, 0.5019, 0.106], ["Mo", 0.0121, 0.3354, 0.0497], ["S", 0.6787, 0.0008, 0.9928], ["S", 0.6776, 0.0021, 0.106], ["O", 0.8131, 0.6096, 0.2796], ["Ga", 0.0143, 0.4611, 0.5724], ["Ga", 0.2076, 0.7057, 0.6454], ["O", 0.3016, 0.1729, 0.4531], ["Ga", 0.9121, 0.5265, 0.8439], ["Ga", 0.7332, 0.8739, 0.699], ["Ca", 0.6261, 0.5298, 0.7648], ["Ca", 0.9272, 0.6785, 0.5457], ["Ga", 0.897, 0.7362, 0.4383], ["O", 0.0874, 0.8292, 0.7648], ["Ca", 0.6463, 0.2194, 0.2377], ["O", 0.5577, 0.3511, 0.5165], ["O", 0.1504, 0.1297, 0.7847], ["Ga", 0.2355, 0.9356, 0.2652], ["Ca", 0.2766, 0.9244, 0.5639], ["O", 0.8314, 0.4353, 0.5736], ["Ga", 0.6149, 0.6681, 0.3847], ["O", 0.0463, 0.1426, 0.4882], ["O", 0.849, 0.3541, 0.2784], ["O", 0.6121, 0.9269, 0.7275], ["O", 0.1543, 0.8197, 0.2109], ["O", 0.0198, 0.271, 0.726], ["O", 0.0715, 0.6504, 0.8789], ["O", 0.0141, 0.5159, 0.7929], ["O", 0.8197, 0.162, 0.2112], ["O", 0.8522, 0.3397, 0.8692], ["Ca", 0.932, 0.8177, 0.3191], ["O", 0.3725, 0.7096, 0.6592], ["Ca", 0.705, 0.5627, 0.6482], ["Ca", 0.7869, 0.4688, 0.3435], ["O", 0.7018, 0.2039, 0.6569], ["O", 0.4582, 0.332, 0.8316], ["Ca", 0.9046, 0.282, 0.3574], ["O", 0.5221, 0.601, 0.3277], ["Ga", 0.1802, 0.6765, 0.3424], ["O", 0.7429, 0.3083, 0.4105], ["O", 0.2555, 0.728, 0.4042], ["O", 0.7612, 0.8721, 0.3113], ["Ca", 0.5896, 0.5843, 0.5036], ["Ca", 0.4621, 0.2905, 0.3938], ["Ga", 0.5081, 0.1062, 0.3271], ["O", 0.0277, 0.8912, 0.4042], ["O", 0.558, 0.6687, 0.8047], ["O", 0.6423, 0.6822, 0.6996], ["O", 0.57, 0.2941, 0.3142], ["Ca", 0.3062, 0.4737, 0.3634], ["Ga", 0.3014, 0.3132, 0.8002], ["O", 0.723, 0.1182, 0.5083], ["Ca", 0.8149, 0.1348, 0.5942], ["O", 0.5806, 0.3566, 0.2028], ["Ga", 0.1392, 0.3381, 0.4883], ["O", 0.9176, 0.9536, 0.7194], ["Ga", 0.1086, 0.6747, 0.7552], ["O", 0.7449, 0.5126, 0.835], ["Ga", 0.1958, 0.2155, 0.2921], ["O", 0.7235, 0.4471, 0.7104], ["Ca", 0.9352, 0.3797, 0.6865], ["O", 0.9177, 0.7694, 0.624], ["O", 0.4535, 0.1439, 0.7194], ["O", 0.4766, 0.5537, 0.4296], ["O", 0.3149, 0.3785, 0.2584], ["O", 0.1904, 0.1445, 0.6769], ["O", 0.1453, 0.0346, 0.2772], ["O", 0.0678, 0.6175, 0.6908], ["O", 0.2611, 0.8939, 0.647], ["O", 0.5552, 0.8018, 0.523], ["Ga", 0.5519, 0.9692, 0.5265], ["O", 0.5138, 0.0234, 0.5848], ["Ca", 0.6127, 0.0813, 0.423], ["Ga", 0.649, 0.2607, 0.7129], ["O", 0.8037, 0.7663, 0.4882], ["O", 0.0313, 0.4152, 0.5091], ["Ca", 0.2491, 0.608, 0.8435], ["Ca", 0.5701, 0.4839, 0.2673], ["O", 0.5363, 0.0212, 0.8219], ["Ca", 0.7732, 0.3618, 0.4895], ["O", 0.4278, 0.0099, 0.2696], ["Ca", 0.5919, 0.2682, 0.5916], ["Ca", 0.1015, 0.1322, 0.4074], ["Ga", 0.9631, 0.2965, 0.2504], ["O", 0.6502, 0.0583, 0.3365], ["O", 0.9218, 0.0013, 0.5648], ["O", 0.4253, 0.0699, 0.3858], ["O", 0.0352, 0.2358, 0.2993], ["Ga", 0.3655, 0.2639, 0.51], ["Ga", 0.8118, 0.8371, 0.5972], ["O", 0.1012, 0.8811, 0.513], ["Ca", 0.5737, 0.5602, 0.8709], ["Ca", 0.9805, 0.2854, 0.8053], ["O", 0.8716, 0.0946, 0.4035], ["Ca", 0.4334, 0.6599, 0.7366], ["O", 0.9163, 0.5956, 0.469], ["O", 0.4123, 0.9322, 0.4834], ["O", 0.0135, 0.519, 0.357], ["Ca", 0.2278, 0.29, 0.6084], ["O", 0.7894, 0.7971, 0.8734], ["O", 0.0276, 0.335, 0.6132], ["Ca", 0.493, 0.9718, 0.6651], ["O", 0.467, 0.3456, 0.6366], ["O", 0.445, 0.6566, 0.2229], ["Ca", 0.2444, 0.9352, 0.435], ["O", 0.213, 0.4017, 0.8246], ["O", 0.302, 0.3943, 0.5268], ["Ga", 0.7516, 0.9721, 0.3596], ["Ca", 0.6204, 0.2629, 0.8372], ["O", 0.1004, 0.4618, 0.2221], ["O", 0.7146, 0.9123, 0.6328], ["Ca", 0.9427, 0.9169, 0.8037], ["O", 0.6659, 0.6574, 0.5806], ["Ga", 0.3818, 0.2579, 0.6941], ["Ca", 0.0715, 0.8847, 0.6826], ["Ga", 0.2714, 0.5171, 0.249], ["O", 0.2901, 0.6257, 0.3053], ["O", 0.8181, 0.0383, 0.8108], ["O", 0.6239, 0.8416, 0.4065], ["Ca", 0.625, 0.8612, 0.8526], ["O", 0.2566, 0.1349, 0.5605], ["O", 0.1309, 0.782, 0.3056], ["O", 0.2945, 0.7419, 0.7733], ["Ca", 0.987, 0.5965, 0.2463], ["Ca", 0.4232, 0.7337, 0.4515], ["O", 0.7421, 0.2412, 0.766], ["O", 0.4407, 0.682, 0.8926], ["O", 0.3886, 0.3883, 0.7382], ["O", 0.144, 0.3813, 0.4239], ["Ga", 0.6812, 0.0546, 0.7783], ["Ca", 0.532, 0.7946, 0.2906], ["Ca", 0.3317, 0.9652, 0.7813], ["O", 0.7684, 0.6448, 0.3872], ["O", 0.1377, 0.6531, 0.5821], ["Ca", 0.0627, 0.5375, 0.4361], ["Ga", 0.0801, 0.0292, 0.5285], ["Ca", 0.5085, 0.7176, 0.5997], ["Ca", 0.807, 0.9702, 0.4783], ["O", 0.2729, 0.258, 0.3536], ["Ga", 0.0701, 0.1418, 0.7252], ["H", 0.1648, 0.8676, 0.1806], ["H", 0.8405, 0.101, 0.1926], ["H", 0.4563, 0.6588, 0.1881], ["H", 0.4991, 0.3225, 0.1825], ["H", 0.056, 0.6738, 0.9112], ["H", 0.8367, 0.8172, 0.9043], ["H", 0.8695, 0.3385, 0.9035], ["H", 0.4228, 0.6918, 0.9262]]}, "structure_after_r2scan": {"lattice_angstrom": [[11.0, 0.0, 0.0], [-5.5, 9.526, 0.0], [0.0, 0.0, 27.461]], "sites_fractional": [["Mo", 0.2396, 0.6633, 0.0542], ["S", 0.9061, 0.3301, 0.9967], ["S", 0.9057, 0.3301, 0.1105], ["Mo", 0.4065, 0.9977, 0.0539], ["S", 0.0735, 0.6644, 0.9977], ["S", 0.0716, 0.662, 0.1108], ["Mo", 0.239, 0.1642, 0.0529], ["S", 0.9074, 0.8303, 0.9971], ["S", 0.9063, 0.8308, 0.1109], ["Mo", 0.4059, 0.4969, 0.053], ["S", 0.0718, 0.1638, 0.9964], ["S", 0.0727, 0.1638, 0.1106], ["Mo", 0.573, 0.8303, 0.0532], ["S", 0.2385, 0.497, 0.9968], ["S", 0.24, 0.4963, 0.1107], ["Mo", 0.5731, 0.3308, 0.0534], ["S", 0.2395, 0.9966, 0.9968], ["S", 0.2408, 0.9998, 0.1104], ["Mo", 0.7407, 0.6632, 0.0538], ["S", 0.4065, 0.3308, 0.996], ["S", 0.4055, 0.3306, 0.1095], ["Mo", 0.9059, 0.9971, 0.0535], ["S", 0.5751, 0.6634, 0.9968], ["S", 0.573, 0.6632, 0.1101], ["Mo", 0.7394, 0.1632, 0.0534], ["S", 0.4054, 0.8311, 0.9974], ["S", 0.4069, 0.8309, 0.1109], ["Mo", 0.9055, 0.4965, 0.0534], ["S", 0.5726, 0.1636, 0.9966], ["S", 0.574, 0.1648, 0.1106], ["Mo", 0.0736, 0.8309, 0.0542], ["S", 0.7395, 0.4972, 0.9963], ["S", 0.7391, 0.4959, 0.1108], ["Mo", 0.0727, 0.3304, 0.0537], ["S", 0.7393, 0.9966, 0.9962], ["S", 0.7388, 0.9962, 0.1102], ["O", 0.8003, 0.6098, 0.2772], ["Ga", 0.0017, 0.4621, 0.5705], ["Ga", 0.192, 0.7094, 0.6439], ["O", 0.2876, 0.1736, 0.4508], ["Ga", 0.8986, 0.5296, 0.8427], ["Ga", 0.7204, 0.8819, 0.6983], ["Ca", 0.6049, 0.533, 0.7662], ["Ca", 0.9158, 0.6794, 0.5451], ["Ga", 0.8807, 0.7369, 0.4369], ["O", 0.0697, 0.8295, 0.7639], ["Ca", 0.6385, 0.2178, 0.2396], ["O", 0.5419, 0.3525, 0.5154], ["O", 0.1374, 0.1292, 0.7835], ["Ga", 0.2202, 0.9374, 0.2631], ["Ca", 0.2638, 0.9286, 0.5619], ["O", 0.8178, 0.4334, 0.5717], ["Ga", 0.5979, 0.666, 0.3835], ["O", 0.0313, 0.1423, 0.4855], ["O", 0.8428, 0.3603, 0.2754], ["O", 0.5956, 0.9306, 0.7267], ["O", 0.1305, 0.828, 0.2073], ["O", 0.0056, 0.2745, 0.7264], ["O", 0.0621, 0.6467, 0.878], ["O", 0.9968, 0.5158, 0.7913], ["O", 0.8165, 0.1542, 0.21], ["O", 0.8327, 0.3415, 0.8691], ["Ca", 0.915, 0.8168, 0.3176], ["O", 0.3583, 0.7154, 0.6574], ["Ca", 0.6824, 0.5674, 0.6497], ["Ca", 0.7735, 0.4695, 0.3425], ["O", 0.6869, 0.2098, 0.6568], ["O", 0.442, 0.3353, 0.8327], ["Ca", 0.9003, 0.2872, 0.3571], ["O", 0.5071, 0.5989, 0.3257], ["Ga", 0.168, 0.6783, 0.3407], ["O", 0.7332, 0.3114, 0.4081], ["O", 0.2425, 0.7277, 0.4023], ["O", 0.7504, 0.8802, 0.3047], ["Ca", 0.5718, 0.5844, 0.5034], ["Ca", 0.4486, 0.2901, 0.3925], ["Ga", 0.4913, 0.1042, 0.3253], ["O", 0.0129, 0.8911, 0.4024], ["O", 0.5145, 0.6605, 0.8082], ["O", 0.632, 0.6907, 0.7039], ["O", 0.5577, 0.2933, 0.3124], ["Ca", 0.29, 0.4734, 0.3624], ["Ga", 0.2839, 0.3131, 0.8008], ["O", 0.7095, 0.1232, 0.5048], ["Ca", 0.7994, 0.138, 0.5921], ["O", 0.5639, 0.3476, 0.2011], ["Ga", 0.1231, 0.338, 0.4853], ["O", 0.9043, 0.9596, 0.7186], ["Ga", 0.0922, 0.6754, 0.754], ["O", 0.7309, 0.5176, 0.8358], ["Ga", 0.1865, 0.2185, 0.2895], ["O", 0.6992, 0.45, 0.712], ["Ca", 0.9223, 0.3808, 0.6844], ["O", 0.899, 0.77, 0.6228], ["O", 0.4376, 0.1456, 0.7196], ["O", 0.4601, 0.5544, 0.4285], ["O", 0.3043, 0.3763, 0.2529], ["O", 0.1761, 0.1487, 0.6755], ["O", 0.1302, 0.0374, 0.2732], ["O", 0.0527, 0.6189, 0.6894], ["O", 0.2452, 0.8977, 0.6451], ["O", 0.5474, 0.8113, 0.5193], ["Ga", 0.539, 0.9765, 0.5238], ["O", 0.5032, 0.0257, 0.5834], ["Ca", 0.6047, 0.0847, 0.4198], ["Ga", 0.6336, 0.2651, 0.7129], ["O", 0.7855, 0.7654, 0.4865], ["O", 0.0189, 0.4178, 0.5071], ["Ca", 0.252, 0.61, 0.8407], ["Ca", 0.5592, 0.4827, 0.2664], ["O", 0.5177, 0.0207, 0.8225], ["Ca", 0.7573, 0.3631, 0.4877], ["O", 0.4116, 0.0104, 0.2673], ["Ca", 0.5788, 0.2733, 0.5907], ["Ca", 0.086, 0.131, 0.4049], ["Ga", 0.9554, 0.2999, 0.2483], ["O", 0.6386, 0.0629, 0.3314], ["O", 0.904, 0.0019, 0.5625], ["O", 0.4123, 0.069, 0.3843], ["O", 0.0313, 0.2465, 0.2979], ["Ga", 0.3496, 0.2651, 0.5078], ["Ga", 0.7943, 0.8387, 0.5956], ["O", 0.0857, 0.8831, 0.5119], ["Ca", 0.5535, 0.5587, 0.8716], ["Ca", 0.9607, 0.2866, 0.805], ["O", 0.8544, 0.0916, 0.4005], ["Ca", 0.4206, 0.6708, 0.734], ["O", 0.9012, 0.5973, 0.4676], ["O", 0.3951, 0.9342, 0.4823], ["O", 0.9993, 0.5237, 0.3548], ["Ca", 0.2164, 0.2946, 0.6067], ["O", 0.7696, 0.7966, 0.8724], ["O", 0.0146, 0.3365, 0.6119], ["Ca", 0.4778, 0.978, 0.6643], ["O", 0.4527, 0.3487, 0.6367], ["O", 0.432, 0.6601, 0.2206], ["Ca", 0.2296, 0.936, 0.4336], ["O", 0.1898, 0.3927, 0.8279], ["O", 0.2868, 0.3958, 0.5234], ["Ga", 0.7373, 0.9737, 0.3549], ["Ca", 0.6046, 0.2664, 0.8356], ["O", 0.0905, 0.462, 0.2173], ["O", 0.7003, 0.9163, 0.6322], ["Ca", 0.9295, 0.9209, 0.8018], ["O", 0.6426, 0.6605, 0.581], ["Ga", 0.3666, 0.2606, 0.6941], ["Ca", 0.0556, 0.8878, 0.6809], ["Ga", 0.2596, 0.5153, 0.2462], ["O", 0.2729, 0.622, 0.3024], ["O", 0.798, 0.0364, 0.8106], ["O", 0.6044, 0.8406, 0.4], ["Ca", 0.6061, 0.8613, 0.8532], ["O", 0.2417, 0.1378, 0.5588], ["O", 0.1194, 0.7849, 0.3039], ["O", 0.2785, 0.7449, 0.7717], ["Ca", 0.9779, 0.5977, 0.2473], ["Ca", 0.4112, 0.7385, 0.4493], ["O", 0.7245, 0.2422, 0.7663], ["O", 0.4299, 0.6809, 0.8989], ["O", 0.3713, 0.3892, 0.739], ["O", 0.1204, 0.3762, 0.4201], ["Ga", 0.6619, 0.055, 0.7784], ["Ca", 0.5151, 0.7917, 0.2899], ["Ca", 0.313, 0.9673, 0.7808], ["O", 0.754, 0.6473, 0.3846], ["O", 0.1231, 0.6551, 0.5804], ["Ca", 0.0463, 0.5392, 0.4343], ["Ga", 0.0645, 0.0311, 0.5274], ["Ca", 0.4917, 0.7315, 0.5958], ["Ca", 0.7925, 0.9712, 0.4769], ["O", 0.2615, 0.2594, 0.3512], ["Ga", 0.0579, 0.1467, 0.7243], ["H", 0.0898, 0.8742, 0.1894], ["H", 0.8108, 0.0666, 0.2189], ["H", 0.4513, 0.6535, 0.1869], ["H", 0.4653, 0.2955, 0.1931], ["H", 0.0516, 0.6686, 0.9111], ["H", 0.8235, 0.8105, 0.9015], ["H", 0.8607, 0.3416, 0.9023], ["H", 0.4067, 0.6922, 0.9316]]}, "definitions": "The barrier for holes is the channel's valence edge less the insulator's, and that for electrons is the insulator's conduction edge less the channel's. By our own rule, the glass's valence edge passes over one filled level for every 20 anions, which in oxides usually puts it 0.2 to 0.7 eV under the highest, and with nitrogen can put it further. Its conduction edge passes over up to as many empty levels that are spread over fewer than ten atoms.", "run_times": ["r²SCAN and HSE06 on the channel in our DFT code, 2 runs (3 to 12 atoms): 8 to 30 s each on 16 vCPUs (AMD EPYC, Intel Xeon).", "melt, quench and vibrations of the glass with PET-MAD, 6 runs (121 atoms): 2,902 to 3,726 s each on 4 vCPUs (AMD EPYC).", "r²SCAN relaxation of the glass in our DFT code, 6 runs (121 atoms): 150 to 550 s each on 16 vCPUs (AMD EPYC, Intel Xeon).", "levels of the glass in our DFT code, once with HSE06 and twice with dielectric-dependent PBE0, 6 runs (121 atoms): 398 to 678 s each on 16 vCPUs (AMD EPYC, Intel Xeon).", "melt and quench of the film with PET-MAD, 16 runs (144 atoms): 1,840 to 4,546 s each on 4 vCPUs (AMD EPYC).", "relaxation of the sheet on the film with PET-MAD and D3, 16 runs (180 atoms): 439 to 1,030 s each on 4 vCPUs (AMD EPYC).", "r²SCAN+rVV10 relaxation of the stack in our DFT code, 16 runs (180 atoms): 79 to 200 s each on 16 vCPUs (AMD EPYC, Intel Xeon)."]}